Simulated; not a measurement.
{"material": "amorphous N₅₅Si₄₅ at 3.076 g/cm³", "nominal_atomic_percent": {"N": 55.0, "Si": 45.0}, "how_its_cells_were_made": "Learned potentials (NEPs) cooled 6 melts of about 100 atoms (starting temperature 4700 to 5300 K) at 8.7 to 37 K/ps, at the stated density. Of several coolings of each, the amorphous one of lowest energy was annealed by the learned potential PET-MAD. The amorphous ones were 6 from NEP89. VASP, in r²SCAN+rVV10 without spin, then relaxed each glass's atoms at 0 K. Springs hindered gas molecules from forming while it was hot. The density is an input. So fast a quench leaves far more dangling bonds than a real film has, and the composition may really crystallise or unmix.", "cell": "Number 4 of 6. One cell's values scatter about the glass's.", "atoms_in_the_cell": {"N": 56, "Si": 46}, "structure": {"method": "A learned potential's quench, last relaxed in r²SCAN+rVV10 by our DFT code.", "cubic_cell_side_angstrom": 10.388, "positions_angstrom": {"N": [[8.12, 4.9, 5.38], [3.57, 0.07, 10.01], [9.23, 7.53, 4.23], [0.11, 5.15, 4.05], [1.97, 8.95, 6.75], [6.36, 0.07, 7.14], [10.3, 2.66, 8.84], [7.51, 7.87, 8.08], [6.97, 6.16, 10.3], [1.67, 1.12, 1.92], [2.52, 7.99, 9.26], [8.95, 5.3, 8.57], [1.27, 5.37, 8.79], [0.31, 3.87, 6.54], [10.29, 0.01, 4.01], [5.25, 8.14, 9.93], [4.91, 10.17, 3.78], [6.4, 5.24, 7.61], [7.12, 7.07, 2.77], [4.63, 8.47, 7.43], [5.41, 2.79, 6.55], [3.98, 5.52, 9.43], [4.83, 6.15, 1.51], [3.01, 9.12, 2.22], [0.54, 3.69, 1.79], [5.19, 5.09, 5.04], [8.8, 2.07, 5.04], [9.44, 1.12, 1.09], [5.36, 3.08, 9.41], [8.15, 8.64, 0.24], [4.53, 2.52, 3.69], [0.58, 1.12, 6.63], [3.58, 3.7, 1.1], [2.53, 0.46, 4.66], [8.87, 0.03, 8.45], [0.67, 8.98, 0.73], [5.93, 9.08, 1.83], [2.19, 6.41, 0.98], [0.97, 7.64, 3.06], [4.41, 7.35, 3.74], [7.45, 1.09, 2.81], [1.03, 2.58, 4.23], [3.38, 0.78, 7.33], [9.36, 6.11, 1.62], [8.62, 3.6, 0.33], [8.26, 3.56, 2.72], [0.0, 6.55, 6.56], [10.22, 7.96, 8.8], [2.81, 4.98, 3.4], [7.56, 9.6, 4.35], [6.48, 0.45, 9.89], [2.76, 6.74, 5.76], [6.66, 7.44, 5.66], [2.57, 2.91, 8.9], [7.63, 2.58, 8.25], [1.21, 0.24, 9.0]], "Si": [[7.45, 6.16, 8.63], [1.19, 7.63, 5.92], [6.33, 8.61, 7.0], [7.83, 3.43, 4.38], [3.73, 5.96, 4.54], [0.44, 2.06, 1.22], [7.98, 2.25, 1.51], [8.72, 8.74, 8.93], [2.45, 6.3, 9.66], [6.6, 5.71, 5.9], [1.28, 1.01, 3.61], [3.73, 8.93, 3.87], [3.84, 3.79, 9.76], [3.48, 8.29, 6.15], [9.3, 4.38, 1.62], [10.3, 1.01, 8.23], [6.17, 3.51, 7.92], [9.51, 9.62, 1.45], [3.18, 0.27, 1.4], [5.25, 6.42, 10.29], [7.34, 0.83, 8.39], [1.14, 3.72, 8.19], [6.41, 9.26, 0.23], [3.99, 8.87, 9.07], [5.48, 7.4, 2.44], [3.32, 5.3, 1.78], [7.62, 7.89, 4.27], [0.03, 2.41, 5.63], [2.03, 0.23, 6.35], [8.85, 3.55, 9.08], [0.15, 8.67, 4.2], [1.1, 8.94, 9.48], [6.45, 10.13, 3.1], [1.78, 8.01, 1.65], [9.87, 5.18, 5.68], [5.54, 3.4, 4.84], [6.07, 2.02, 0.29], [10.07, 6.54, 3.14], [4.96, 1.1, 6.62], [7.93, 6.97, 1.19], [2.73, 1.1, 8.89], [4.18, 1.07, 4.53], [10.3, 6.31, 8.23], [4.36, 2.3, 1.91], [1.26, 4.07, 3.39], [8.6, 0.59, 4.07]]}}, "density": {"method": "It's an input.", "g_per_cm3": 3.08}, "pressure": {"method": "The static pressure at that density, in r²SCAN+rVV10 by our DFT code.", "known_error": "It was within 1.5 GPa of VASP's in 19 films. It depends on the quench, and isn't a prediction of a deposited film's stress.", "gpa": -0.9}, "thermal_conductivity": {"method": "Calculated by the harmonic theory of Allen and Feldman, in r²SCAN+rVV10 without spin, by our plane-wave PAW DFT code. That relaxed the cell's atoms again at its volume, to 0.003 eV/Å, and found its force constants by perturbation theory, at 500 eV and the k-point (¼, ¼, ¼). They were interpolated to 4×4×4 wavevectors, with the long-ranged forces of the Born charges. A mode's diffusivity sums its couplings to the others by the heat flux, and we gave that sum's delta function a Gaussian's standard deviation of 1.8 meV, which is four spacings of the lower half of the modes. The modes have Bose–Einstein statistics, and the structure is frozen at every temperature. Anharmonicity, the long free paths of sound waves, any electrons' heat and a film's interfaces are left out.", "known_error": "It failed its check, and can read far too low. For 17 films of silicon nitride, silicon and carbon at room temperature, it gave a median 0.7 of the measured value, and 0.4 to 1.0 for eight in ten. It told them apart no better than one constant does. Hydrogenated silicon came out at a third of the measured value, and a bulk diamond-like carbon at under a tenth. Three carbon films read 0.8 to 1.5 at room temperature, and 0.4 to 0.9 at 100 K.", "cautions": ["Some of these results are doubtful; see the notes after them."], "at_300_k_w_per_m_k": 1.53, "along_x_y_and_z_at_300_k_w_per_m_k": [1.5, 1.73, 1.36], "by_temperature_w_per_m_k": {"100 K": 0.54, "150 K": 0.897, "200 K": 1.17, "250 K": 1.38, "300 K": 1.53, "400 K": 1.73, "500 K": 1.85, "600 K": 1.92}, "notes_on_the_results": {"cautions": ["In this cell, halving or doubling the Gaussian changes the value at 100 K by 22%."]}}, "dielectric_response": {"method": "Perturbation theory in r²SCAN+rVV10 by our DFT code, on a shifted 2×2×2 mesh, with the ions' part from the harmonic modes at Γ. One soft mode can dominate that part in a cell.", "known_error": "These weren't checked against measurements, and defect levels in a quenched cell's gap can inflate them. In 16 cells the electronic constant was a median 7% above that of a method in VASP, and the static one 11%.", "electronic_dielectric_constant": 4.7, "static_dielectric_constant": 9.2, "mean_born_charges_e": {"N": -2.57, "Si": 3.13}}, "run_times": ["r²SCAN+rVV10 relaxation, perturbation theory with a field and Allen–Feldman sums in our DFT code (102 atoms): 645 s on 16 vCPUs (AMD EPYC)."]}